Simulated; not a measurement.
{"formula": "MgAl2TeSe3", "space_group": "P1", "property": "large polarons", "method": {"name": "r²SCAN+rVV10, by Fröhlich's model and Feynman's solution of it, from the band masses, the Born charges and the vibrations at Γ, with the response to a field in r²SCAN", "program": "dft", "known_error": "In our tests on six simple semiconductors and halides, the electrons' coupling lay within 20% of the value that follows from measurements in five (listed by Devreese, arXiv:cond-mat/0004497) and was half of it in CuCl (whose measured phonon we took from memory), and holes, edges of d or f bands and compounds of Pb, Bi or Po weren't tested."}, "notes": ["Spin–orbit coupling is left out. Where an edge is made of the levels of Te or Se, other than s levels, it can change that carrier's mass severalfold, and the other values change with the mass.", "Masses are in electron masses, at the polar phonons' energy from each band edge, and α is the Fröhlich coupling. The model leaves out short-range forces, which can trap a carrier whatever its α.", "Here k is in the reciprocal vectors of the cell that is given.", "The remaining notes are on the crystal's structure and ground state.", "The gap in r²SCAN+rVV10 is typically 20 to 30% too narrow, by our tests."], "structure": {"cell": {"a": 5.813, "b": 5.918, "c": 6.777, "alpha": 114.17, "beta": 114.57, "gamma": 91.13}, "sites": [["Mg", "1a", 0, 0, 0], ["Al", "1a", 0.2155, 0.739, 0.4786], ["Al", "1a", 0.4734, 0.5148, 0.9916], ["Te", "1a", 0.5923, 0.1392, 0.7078], ["Se", "1a", 0.1052, 0.6082, 0.7261], ["Se", "1a", 0.372, 0.4054, 0.2553], ["Se", "1a", 0.8476, 0.8663, 0.2523]], "relaxed_in": "r²SCAN+rVV10", "starting_structure": "a calculated one from the Open Quantum Materials Database"}, "values": {"electron_frohlich_coupling": 0.688, "electron_polaron_binding_meV": 28, "electron_polaron_mass_m_e": 0.43, "hole_frohlich_coupling": 1.29, "hole_polaron_binding_meV": 52, "hole_polaron_mass_m_e": 1.6, "mean_longitudinal_polar_phonon_meV": 40}, "ground_state": {"method": "r²SCAN+rVV10", "program": "dft", "energy_above_hull_meV_per_atom": 11, "magnetic_order": "none"}, "notes_on_the_results": {"notes": ["ε∞ is 5.34 and ε₀ is 7.78, and 1/ε∞ − 1/ε₀, as a mean over directions, is 0.0586. The longitudinal polar modes that screen most lie between 32 and 49 meV.", "Electrons, at Γ: the conductivity mass is 0.38, and α uses ⟨√m⟩² = 0.39. Summed over the polar modes, α is 0.69, and with a mean phonon of 40 meV the length √(ħ/2mω) is 15.7 Å. The polaron is bound by 27.7 meV, and its mass is 0.43.", "Holes, at the zone-boundary point k = (0.5, −0.5, 0): the conductivity mass is 1.2, and α uses ⟨√m⟩² = 1.3. Summed over the polar modes, α is 1.29, and with a mean phonon of 40 meV the length √(ħ/2mω) is 8.5 Å. The polaron is bound by 52.0 meV, and its mass is 1.6. With the band's anisotropy, the coupling adds to the polaron's mass, to first order, as α = 1.66 would in a round band. By direction and band, the masses run from about 0.48 to 7.1 or more, so one mass stands for them only roughly. Another valley at Γ, 0.10 eV further from the gap, is left out.", "Each band within 0.12 eV of an edge is calculated out to 0.4 Å⁻¹ from it, and interpolated smoothly between the calculated directions. The conductivity mass is from the carriers' mean squared speed in those bands, by Boltzmann's weights. Their kT is set to two fifths of the phonons' energy, so that a parabolic band's current would be carried at that energy.", "For the coupling and the range of masses, a band is taken as a parabola in each direction, which understates α and the polaron's mass where it flattens further out. Where it doesn't reach the phonons' energy, the parabola is fitted where it comes nearest to that, and is rough. In the coupling, a split-off band counts by its Boltzmann factor at 300 K, or is left out if it's over 0.04 eV away and flat in some direction. A polaron's mass is the conductivity mass times the factor that Feynman's whole solution gives for the ellipsoid that best fits its band."]}, "run_times": {"this_property": ["r²SCAN+rVV10 finite-difference Γ-point phonons with their ground state (7 atoms, 100 k-points): 3.5 min on 16 vCPUs (Intel Xeon).", "r²SCAN DFPT permittivity and Born charges with their ground state (7 atoms, 100 k-points, further k-points of its own for the field's response): 27 s on 16 vCPUs (AMD EPYC).", "r²SCAN+rVV10 single point with band energies, 2 runs (7 atoms, 4×4×4 k-mesh, bands at 189 k-points): 16 to 17 s each on 16 vCPUs (Intel Xeon).", "r²SCAN+rVV10 single point with band energies, 4 runs (7 atoms, 4×4×4 k-mesh): from 14 s (bands at 7 k-points) to 20 s (bands at 22 k-points) on 4 vCPUs (Intel Xeon), summing to 72 s.", "Together these used 76 vCPU-minutes."]}}